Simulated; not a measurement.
{"material": "monolayer ZrSe₂ on NbN(100)", "family": "contacts to monolayer semiconductors", "design": {"channel": "ZrSe2", "contact": "NbN", "face": null}, "system": "monolayer ZrSe₂ on NbN(100)", "channel": "ZrSe₂", "contact": "NbN", "contact_structure": "rock salt", "contact_face": "(100)", "method": "One unstrained sheet on a slab of the contact, relaxed in r²SCAN+rVV10 by our DFT code, with 0.1 eV of Gaussian smearing, from a structure that the learned potential PET-MAD had chosen and relaxed. The free sheet's HSE06 band edges, with spin–orbit shifts from r²SCAN in VASP, are placed by the electrostatic potential at the sheet's innermost atoms. The values are the cells' weighted mean.", "check_against_measurements": {"summary": "Against published spectra of 18 monolayers on clean conductors (such as those of Bruix et al.), hole barriers were 0.20 eV off (root mean square, and 0.64 at worst), and the change from one channel to another 0.13 eV off, while three monolayer transistors' electron barriers (Xing et al. and Liu et al.) were 0.16 to 0.63 eV under the calculated ones. The change from one contact to another is much less sure: in those spectra it was 0.23 eV off, no better than predicting no change (0.20), and in devices, mostly of thicker flakes that were calculated as one sheet, it was 0.34 eV off against 0.42, a gain that rests on one laboratory's series, with only 5 of 14 large calculated changes measured at half their size or more. One more measured contact gave no result, as its relaxation didn't settle. A later comparison, with one spectrum each of MoSSe, WSSe, PtTe₂, phosphorene, arsenene and PbI₂ (such as that of Sakano et al.), was worse: their hole barriers were 0.38 eV off (0.73 for phosphorene), and a change of channel 0.41 eV, against 0.73 for predicting none. Beyond those, only the dichalcogenides of Mo and W, PtSe₂, InSe and GaSe were compared. The other properties, the metallic compounds and most of the other contacts weren't.", "properties": {"electron barrier": {"bar": "missed, with an error of 0.23 eV in a change of contact in spectra, against 0.20 for predicting no change, though it met the bar in devices and, over all the spectra, for a change of channel", "least_change_taken_as_resolved": "0.45 eV"}, "hole barrier": {"bar": "missed, with an error of 0.23 eV in a change of contact in spectra, against 0.20 for predicting no change, though it met the bar in devices and, over all the spectra, for a change of channel", "least_change_taken_as_resolved": "0.45 eV"}}, "failed": {"a barrier's change between two contacts, against spectra": "an error in a change of 0.23 eV, against a bar of 0.40 and 0.20 for predicting no change, though it beat that against devices"}}, "limits": "This is an ideal, clean and static contact to an undoped sheet, unlike a metal that is evaporated straight onto one. The free sheet's edges are moved rigidly, which leaves out the contact's screening of the gap and the mixing of their states. Barriers read from transistors can be far lower. Only pure Fe, Co and Ni have spin, and no charge density wave is looked for, though a contact's free top layer can relax into one. The sheet can shift one thin slab's work function by up to about 0.3 eV.", "caution": "Some of these results are doubtful; see the notes after them.", "definitions": "The electron barrier is the sheet's conduction edge less the Fermi level, and the hole barrier the Fermi level less its valence edge. The spacing is between the two facing planes of atoms. The work of separation parts the two without letting either relax.", "free_sheet": {"structure": "1T", "lattice_A": [3.792, 3.792], "ionisation_energy_eV": 6.015, "electron_affinity_eV": 4.972}, "values": {"electron_barrier_eV": 0.22, "hole_barrier_eV": 0.822, "work_function_of_slab_underside_eV": 3.214, "vacuum_level_change_on_adding_sheet_eV": 1.787, "rigid_work_of_separation_J_per_m2": 1.386, "spacing_between_outer_planes_A": 2.718}, "cells": [{"contact_thickness": "4 planes", "contact_strains": [0.0336, -0.0054], "area_A2": 149.46, "weight": 0.5, "values": {"electron_barrier_eV": 0.218, "hole_barrier_eV": 0.824, "work_function_of_slab_underside_eV": 3.199, "vacuum_level_change_on_adding_sheet_eV": 1.796, "rigid_work_of_separation_J_per_m2": 1.372, "spacing_between_outer_planes_A": 2.712}, "largest_force_eV_per_A": 0.039, "structure_from_learned_potential": {"cell_A": [[0.0, 13.137, 0.0], [-11.377, -6.568, 0.0], [0.0, 0.0, 26.84]], "symbols": ["Zr", "Se", "Se", "Zr", "Se", "Se", "Zr", "Se", "Se", "Zr", "Se", "Se", "Zr", "Se", "Se", "Zr", "Se", "Se", "Zr", "Se", "Se", "Zr", "Se", "Se", "Zr", "Se", "Se", "Zr", "Se", "Se", "Zr", "Se", "Se", "Zr", "Se", "Se", "Nb", "Nb", "Nb", "Nb", "Nb", "Nb", "Nb", "Nb", "Nb", "Nb", "Nb", "Nb", "Nb", "Nb", "Nb", "N", "N", "N", "N", "N", "N", "N", "N", "N", "N", "N", "N", "N", "N", "N", "Nb", "Nb", "Nb", "Nb", "Nb", "Nb", "Nb", "Nb", "Nb", "Nb", "Nb", "Nb", "Nb", "Nb", "Nb", "N", "N", "N", "N", "N", "N", "N", "N", "N", "N", "N", "N", "N", "N", "N", "Nb", "Nb", "Nb", "Nb", "Nb", "Nb", "Nb", "Nb", "Nb", "Nb", "Nb", "Nb", "Nb", "Nb", "Nb", "N", "N", "N", "N", "N", "N", "N", "N", "N", "N", "N", "N", "N", "N", "N", "Nb", "Nb", "Nb", "Nb", "Nb", "Nb", "Nb", "Nb", "Nb", "Nb", "Nb", "Nb", "Nb", "Nb", "Nb", "N", "N", "N", "N", "N", "N", "N", "N", "N", "N", "N", "N", "N", "N", "N"], "positions_A": [[-9.404, -3.094, 18.212], [-9.412, -0.965, 19.819], [-7.441, -2.031, 16.572], [-5.562, -3.102, 18.222], [-5.594, -0.917, 19.764], [-3.614, -2.02, 16.608], [-7.537, 0.136, 18.246], [-7.573, 2.337, 19.802], [-5.723, 1.282, 16.589], [-9.498, 3.428, 18.272], [-9.453, 5.693, 19.75], [-7.694, 4.545, 16.61], [-3.735, 0.205, 18.176], [-3.796, 2.372, 19.744], [-1.882, 1.366, 16.538], [-5.745, 3.458, 18.217], [-5.707, 5.649, 19.756], [-3.873, 4.539, 16.571], [-7.571, 6.779, 18.176], [-7.508, 8.94, 19.746], [-5.58, 7.867, 16.586], [0.038, 0.208, 18.176], [0.036, 2.383, 19.731], [1.955, 1.37, 16.536], [-1.903, 3.474, 18.21], [-1.895, 5.604, 19.814], [0.033, 4.527, 16.574], [-3.772, 6.714, 18.242], [-3.726, 8.91, 19.8], [-1.828, 7.725, 16.652], [0.037, 6.659, 18.284], [0.036, 8.877, 19.84], [1.906, 7.715, 16.648], [-1.805, 10.007, 18.266], [-1.844, 12.263, 19.75], [0.048, 11.115, 16.665], [-0.072, -0.018, 13.614], [0.015, 4.429, 13.704], [-2.146, 2.027, 13.693], [-4.652, -0.008, 13.622], [-7.005, -2.145, 13.695], [-9.212, -4.575, 13.695], [-0.098, 8.765, 13.61], [-2.147, 6.708, 13.668], [-4.37, 4.42, 13.694], [-6.603, 2.11, 13.65], [-9.229, 0.172, 13.671], [-2.591, 10.945, 13.661], [-4.762, 8.693, 13.654], [-6.732, 6.588, 13.619], [-8.701, 4.373, 13.679], [-6.586, 4.357, 13.825], [-6.963, 8.756, 13.833], [-9.052, 6.441, 13.828], [-0.146, 10.931, 13.692], [-2.396, 8.829, 13.822], [-4.466, 6.569, 13.833], [-6.912, 0.003, 13.842], [-9.18, -2.18, 13.816], [0.012, 2.181, 13.868], [-2.362, -0.096, 13.838], [-4.778, -2.215, 13.824], [-9.011, 2.285, 13.806], [0.002, 6.612, 13.894], [-2.186, 4.381, 13.817], [-4.409, 2.181, 13.828], [-9.102, 6.568, 11.69], [-9.102, -2.19, 11.69], [0.0, 2.19, 11.69], [-2.275, 0.0, 11.69], [-4.551, -2.19, 11.69], [-6.826, 8.758, 11.69], [-9.102, 2.19, 11.69], [0.0, 6.568, 11.69], [-2.275, 4.379, 11.69], [-4.551, 2.19, 11.69], [-6.826, 0.0, 11.69], [-11.377, 4.379, 11.69], [-2.275, 8.758, 11.69], [-4.551, 6.568, 11.69], [-6.826, 4.379, 11.69], [-4.551, 4.379, 11.494], [-4.551, 8.758, 11.494], [-6.826, 6.568, 11.494], [-9.102, 4.379, 11.494], [0.0, 8.758, 11.494], [-2.275, 6.568, 11.494], [-4.551, 0.0, 11.494], [-6.826, -2.19, 11.494], [-9.102, -4.379, 11.494], [0.0, 0.0, 11.494], [-2.275, 10.948, 11.494], [-6.826, 2.19, 11.494], [-9.102, 0.0, 11.494], [0.0, 4.379, 11.494], [-2.275, 2.19, 11.494], [-6.826, 6.568, 9.189], [-6.826, -2.19, 9.189], [-9.102, -4.379, 9.189], [0.0, 0.0, 9.189], [-2.275, 10.948, 9.189], [-4.551, 8.758, 9.189], [-6.826, 2.19, 9.189], [-9.102, 0.0, 9.189], [0.0, 4.379, 9.189], [-2.275, 2.19, 9.189], [-4.551, 0.0, 9.189], [-9.102, 4.379, 9.189], [0.0, 8.758, 9.189], [-2.275, 6.568, 9.189], [-4.551, 4.379, 9.189], [-2.275, 4.379, 9.39], [-2.275, 8.758, 9.39], [-4.551, 6.568, 9.39], [-6.826, 4.379, 9.39], [-9.102, 2.19, 9.39], [-11.377, 0.0, 9.39], [-2.275, 0.0, 9.39], [-4.551, -2.19, 9.39], [-6.826, 8.758, 9.39], [-9.102, 6.568, 9.39], [0.0, 10.948, 9.39], [-4.551, 2.19, 9.39], [-6.826, 0.0, 9.39], [-9.102, -2.19, 9.39], [0.0, 2.19, 9.39], [-4.551, 6.568, 7.272], [-4.551, -2.19, 7.272], [-6.826, 8.758, 7.272], [-9.102, 6.568, 7.272], [0.0, 10.948, 7.272], [-2.275, 8.758, 7.272], [-4.551, 2.19, 7.272], [-6.826, 0.0, 7.272], [-9.102, -2.19, 7.272], [0.0, 2.19, 7.272], [-2.275, 0.0, 7.272], [-6.826, 4.379, 7.272], [-9.102, 2.19, 7.272], [0.0, 6.568, 7.272], [-2.275, 4.379, 7.272], [0.0, 4.379, 7.0], [-11.377, 2.19, 7.0], [-2.275, 6.568, 7.0], [-4.551, 4.379, 7.0], [-6.826, 2.19, 7.0], [-9.102, 0.0, 7.0], [-11.377, 6.568, 7.0], [-2.275, 10.948, 7.0], [-4.551, 8.758, 7.0], [-6.826, 6.568, 7.0], [-9.102, 4.379, 7.0], [-2.275, 2.19, 7.0], [-4.551, 0.0, 7.0], [-6.826, -2.19, 7.0], [-9.102, -4.379, 7.0]]}, "structure_after_dft": {"cell_A": [[0.0, 13.137, 0.0], [-11.377, -6.568, 0.0], [0.0, 0.0, 26.84]], "symbols": ["Zr", "Se", "Se", "Zr", "Se", "Se", "Zr", "Se", "Se", "Zr", "Se", "Se", "Zr", "Se", "Se", "Zr", "Se", "Se", "Zr", "Se", "Se", "Zr", "Se", "Se", "Zr", "Se", "Se", "Zr", "Se", "Se", "Zr", "Se", "Se", "Zr", "Se", "Se", "Nb", "Nb", "Nb", "Nb", "Nb", "Nb", "Nb", "Nb", "Nb", "Nb", "Nb", "Nb", "Nb", "Nb", "Nb", "N", "N", "N", "N", "N", "N", "N", "N", "N", "N", "N", "N", "N", "N", "N", "Nb", "Nb", "Nb", "Nb", "Nb", "Nb", "Nb", "Nb", "Nb", "Nb", "Nb", "Nb", "Nb", "Nb", "Nb", "N", "N", "N", "N", "N", "N", "N", "N", "N", "N", "N", "N", "N", "N", "N", "Nb", "Nb", "Nb", "Nb", "Nb", "Nb", "Nb", "Nb", "Nb", "Nb", "Nb", "Nb", "Nb", "Nb", "Nb", "N", "N", "N", "N", "N", "N", "N", "N", "N", "N", "N", "N", "N", "N", "N", "Nb", "Nb", "Nb", "Nb", "Nb", "Nb", "Nb", "Nb", "Nb", "Nb", "Nb", "Nb", "Nb", "Nb", "Nb", "N", "N", "N", "N", "N", "N", "N", "N", "N", "N", "N", "N", "N", "N", "N"], "positions_A": [[-9.381, -3.264, 18.134], [-9.371, -1.122, 19.723], [-7.459, -2.185, 16.481], [-5.535, -3.278, 18.045], [-5.544, -1.119, 19.617], [-3.559, -2.207, 16.463], [-7.488, -0.046, 18.141], [-7.499, 2.163, 19.665], [-5.655, 1.055, 16.42], [-9.45, 3.24, 18.178], [-9.403, 5.512, 19.624], [-7.676, 4.345, 16.458], [-3.67, 0.01, 18.048], [-3.78, 2.187, 19.601], [-1.822, 1.186, 16.438], [-5.692, 3.271, 18.037], [-5.684, 5.457, 19.581], [-3.794, 4.378, 16.47], [-7.558, 6.603, 18.017], [-7.451, 8.753, 19.599], [-5.58, 7.67, 16.403], [0.085, 0.021, 18.04], [0.064, 2.193, 19.625], [1.964, 1.213, 16.44], [-1.86, 3.303, 18.121], [-1.876, 5.451, 19.699], [0.066, 4.394, 16.513], [-3.75, 6.545, 18.11], [-3.717, 8.733, 19.65], [-1.788, 7.566, 16.521], [0.075, 6.509, 18.2], [0.07, 8.71, 19.751], [1.957, 7.55, 16.539], [-1.767, 9.83, 18.156], [-1.806, 12.075, 19.633], [0.102, 10.9, 16.573], [-0.295, -0.12, 13.648], [-0.001, 4.458, 13.725], [-2.101, 1.982, 13.72], [-4.859, 0.118, 13.705], [-7.149, -2.207, 13.712], [-9.308, -4.657, 13.716], [-0.316, 8.875, 13.644], [-2.121, 6.757, 13.722], [-4.199, 4.37, 13.715], [-6.601, 2.091, 13.693], [-9.273, 0.288, 13.726], [-2.711, 10.945, 13.707], [-4.852, 8.651, 13.699], [-6.601, 6.684, 13.701], [-8.568, 4.375, 13.738], [-6.472, 4.387, 13.757], [-7.073, 8.791, 13.857], [-9.058, 6.393, 13.797], [-0.327, 10.941, 13.739], [-2.54, 8.849, 13.843], [-4.381, 6.51, 13.826], [-7.07, -0.039, 13.843], [-9.258, -2.181, 13.815], [0.009, 2.129, 13.888], [-2.549, -0.102, 13.826], [-4.89, -2.188, 13.763], [-9.033, 2.361, 13.808], [0.02, 6.682, 13.915], [-2.101, 4.383, 13.842], [-4.376, 2.239, 13.838], [-9.102, 6.568, 11.694], [-9.102, -2.19, 11.694], [0.0, 2.19, 11.694], [-2.275, 0.0, 11.694], [-4.551, -2.19, 11.694], [-6.826, 8.758, 11.694], [-9.102, 2.19, 11.694], [0.0, 6.568, 11.694], [-2.275, 4.379, 11.694], [-4.551, 2.19, 11.694], [-6.826, 0.0, 11.694], [-11.377, 4.379, 11.694], [-2.275, 8.758, 11.694], [-4.551, 6.568, 11.694], [-6.826, 4.379, 11.694], [-4.551, 4.379, 11.513], [-4.551, 8.758, 11.513], [-6.826, 6.568, 11.513], [-9.102, 4.379, 11.513], [0.0, 8.758, 11.513], [-2.275, 6.568, 11.513], [-4.551, 0.0, 11.513], [-6.826, -2.19, 11.513], [-9.102, -4.379, 11.513], [0.0, 0.0, 11.513], [-2.275, 10.948, 11.513], [-6.826, 2.19, 11.513], [-9.102, 0.0, 11.513], [0.0, 4.379, 11.513], [-2.275, 2.19, 11.513], [-6.826, 6.568, 9.246], [-6.826, -2.19, 9.246], [-9.102, -4.379, 9.246], [0.0, 0.0, 9.246], [-2.275, 10.948, 9.246], [-4.551, 8.758, 9.246], [-6.826, 2.19, 9.246], [-9.102, 0.0, 9.246], [0.0, 4.379, 9.246], [-2.275, 2.19, 9.246], [-4.551, 0.0, 9.246], [-9.102, 4.379, 9.246], [0.0, 8.758, 9.246], [-2.275, 6.568, 9.246], [-4.551, 4.379, 9.246], [-2.275, 4.379, 9.405], [-2.275, 8.758, 9.405], [-4.551, 6.568, 9.405], [-6.826, 4.379, 9.405], [-9.102, 2.19, 9.405], [-11.377, 0.0, 9.405], [-2.275, 0.0, 9.405], [-4.551, -2.19, 9.405], [-6.826, 8.758, 9.405], [-9.102, 6.568, 9.405], [0.0, 10.948, 9.405], [-4.551, 2.19, 9.405], [-6.826, 0.0, 9.405], [-9.102, -2.19, 9.405], [0.0, 2.19, 9.405], [-4.551, 6.568, 7.302], [-4.551, -2.19, 7.302], [-6.826, 8.758, 7.302], [-9.102, 6.568, 7.302], [0.0, 10.948, 7.302], [-2.275, 8.758, 7.302], [-4.551, 2.19, 7.302], [-6.826, 0.0, 7.302], [-9.102, -2.19, 7.302], [0.0, 2.19, 7.302], [-2.275, 0.0, 7.302], [-6.826, 4.379, 7.302], [-9.102, 2.19, 7.302], [0.0, 6.568, 7.302], [-2.275, 4.379, 7.302], [0.0, 4.379, 6.977], [-11.377, 2.19, 6.977], [-2.275, 6.568, 6.977], [-4.551, 4.379, 6.977], [-6.826, 2.19, 6.977], [-9.102, 0.0, 6.977], [-11.377, 6.568, 6.977], [-2.275, 10.948, 6.977], [-4.551, 8.758, 6.977], [-6.826, 6.568, 6.977], [-9.102, 4.379, 6.977], [-2.275, 2.19, 6.977], [-4.551, 0.0, 6.977], [-6.826, -2.19, 6.977], [-9.102, -4.379, 6.977]]}}, {"contact_thickness": "5 planes", "contact_strains": [0.0336, -0.0054], "area_A2": 149.46, "weight": 0.5, "values": {"electron_barrier_eV": 0.222, "hole_barrier_eV": 0.82, "work_function_of_slab_underside_eV": 3.229, "vacuum_level_change_on_adding_sheet_eV": 1.778, "rigid_work_of_separation_J_per_m2": 1.4, "spacing_between_outer_planes_A": 2.723}, "largest_force_eV_per_A": 0.026, "structure_from_learned_potential": {"cell_A": [[0.0, 13.137, 0.0], [-11.377, -6.568, 0.0], [0.0, 0.0, 29.017]], "symbols": ["Zr", "Se", "Se", "Zr", "Se", "Se", "Zr", "Se", "Se", "Zr", "Se", "Se", "Zr", "Se", "Se", "Zr", "Se", "Se", "Zr", "Se", "Se", "Zr", "Se", "Se", "Zr", "Se", "Se", "Zr", "Se", "Se", "Zr", "Se", "Se", "Zr", "Se", "Se", "Nb", "Nb", "Nb", "Nb", "Nb", "Nb", "Nb", "Nb", "Nb", "Nb", "Nb", "Nb", "Nb", "Nb", "Nb", "N", "N", "N", "N", "N", "N", "N", "N", "N", "N", "N", "N", "N", "N", "N", "Nb", "Nb", "Nb", "Nb", "Nb", "Nb", "Nb", "Nb", "Nb", "Nb", "Nb", "Nb", "Nb", "Nb", "Nb", "N", "N", "N", "N", "N", "N", "N", "N", "N", "N", "N", "N", "N", "N", "N", "Nb", "Nb", "Nb", "Nb", "Nb", "Nb", "Nb", "Nb", "Nb", "Nb", "Nb", "Nb", "Nb", "Nb", "Nb", "N", "N", "N", "N", "N", "N", "N", "N", "N", "N", "N", "N", "N", "N", "N", "Nb", "Nb", "Nb", "Nb", "Nb", "Nb", "Nb", "Nb", "Nb", "Nb", "Nb", "Nb", "Nb", "Nb", "Nb", "N", "N", "N", "N", "N", "N", "N", "N", "N", "N", "N", "N", "N", "N", "N", "Nb", "Nb", "Nb", "Nb", "Nb", "Nb", "Nb", "Nb", "Nb", "Nb", "Nb", "Nb", "Nb", "Nb", "Nb", "N", "N", "N", "N", "N", "N", "N", "N", "N", "N", "N", "N", "N", "N", "N"], "positions_A": [[-17.013, 1.107, 20.363], [-16.992, 3.306, 21.897], [-15.16, 2.21, 18.725], [-13.188, 1.143, 20.375], [-13.191, 3.287, 21.957], [-11.264, 2.217, 18.735], [-15.073, 4.387, 20.381], [-15.028, 6.567, 21.944], [-13.11, 5.417, 18.785], [-16.859, 7.687, 20.354], [-16.87, 9.853, 21.925], [-14.88, 8.773, 18.754], [-11.245, 4.342, 20.442], [-11.248, 6.534, 22.017], [-9.351, 5.381, 18.797], [-13.087, 7.669, 20.441], [-13.122, 9.909, 21.943], [-11.212, 8.766, 18.854], [-14.997, 10.985, 20.359], [-15.079, 13.171, 21.907], [-13.149, 12.154, 18.719], [-7.426, 4.356, 20.416], [-7.452, 6.557, 21.968], [-5.583, 5.464, 18.743], [-9.389, 7.646, 20.463], [-9.348, 9.917, 21.936], [-7.608, 8.759, 18.77], [-11.24, 11.002, 20.373], [-11.259, 13.195, 21.911], [-9.359, 12.18, 18.713], [-7.496, 11.006, 20.336], [-7.415, 13.172, 21.898], [-5.535, 12.076, 18.704], [-9.33, 14.281, 20.39], [-9.322, 16.417, 21.982], [-7.373, 15.342, 18.732], [-0.322, 0.051, 15.832], [-0.204, 4.298, 15.827], [-2.462, 2.193, 15.85], [-4.741, -0.044, 15.854], [-6.591, -2.084, 15.85], [-8.645, -4.385, 15.876], [0.019, 8.941, 15.903], [-2.08, 6.388, 15.888], [-4.78, 4.436, 15.861], [-7.008, 2.117, 15.893], [-9.289, -0.254, 15.892], [-2.137, 11.007, 15.864], [-4.333, 8.73, 15.888], [-6.669, 6.499, 15.829], [-9.019, 4.592, 15.879], [-6.911, 4.351, 16.009], [-6.583, 8.757, 15.946], [-8.956, 6.691, 15.962], [0.066, 11.066, 15.999], [-2.164, 8.748, 15.969], [-4.438, 6.571, 15.966], [-6.963, 0.001, 15.984], [-9.044, -2.316, 15.949], [-0.241, 2.166, 15.913], [-2.457, 0.035, 15.966], [-4.416, -2.224, 15.958], [-9.174, 2.216, 15.952], [0.024, 6.534, 15.999], [-2.42, 4.303, 15.967], [-4.73, 2.184, 15.939], [-9.102, 6.568, 13.742], [-9.102, -2.19, 13.742], [0.0, 2.19, 13.742], [-2.275, 0.0, 13.742], [-4.551, -2.19, 13.742], [-6.826, 8.758, 13.742], [-9.102, 2.19, 13.742], [0.0, 6.568, 13.742], [-2.275, 4.379, 13.742], [-4.551, 2.19, 13.742], [-6.826, 0.0, 13.742], [-11.377, 4.379, 13.742], [-2.275, 8.758, 13.742], [-4.551, 6.568, 13.742], [-6.826, 4.379, 13.742], [-4.551, 4.379, 13.836], [-4.551, 8.758, 13.836], [-6.826, 6.568, 13.836], [-9.102, 4.379, 13.836], [0.0, 8.758, 13.836], [-2.275, 6.568, 13.836], [-4.551, 0.0, 13.836], [-6.826, -2.19, 13.836], [-9.102, -4.379, 13.836], [0.0, 0.0, 13.836], [-2.275, 10.948, 13.836], [-6.826, 2.19, 13.836], [-9.102, 0.0, 13.836], [0.0, 4.379, 13.836], [-2.275, 2.19, 13.836], [-6.826, 6.568, 11.692], [-6.826, -2.19, 11.692], [-9.102, -4.379, 11.692], [0.0, 0.0, 11.692], [-2.275, 10.948, 11.692], [-4.551, 8.758, 11.692], [-6.826, 2.19, 11.692], [-9.102, 0.0, 11.692], [0.0, 4.379, 11.692], [-2.275, 2.19, 11.692], [-4.551, 0.0, 11.692], [-9.102, 4.379, 11.692], [0.0, 8.758, 11.692], [-2.275, 6.568, 11.692], [-4.551, 4.379, 11.692], [-2.275, 4.379, 11.464], [-2.275, 8.758, 11.464], [-4.551, 6.568, 11.464], [-6.826, 4.379, 11.464], [-9.102, 2.19, 11.464], [-11.377, 0.0, 11.464], [-2.275, 0.0, 11.464], [-4.551, -2.19, 11.464], [-6.826, 8.758, 11.464], [-9.102, 6.568, 11.464], [0.0, 10.948, 11.464], [-4.551, 2.19, 11.464], [-6.826, 0.0, 11.464], [-9.102, -2.19, 11.464], [0.0, 2.19, 11.464], [-4.551, 6.568, 9.194], [-4.551, -2.19, 9.194], [-6.826, 8.758, 9.194], [-9.102, 6.568, 9.194], [0.0, 10.948, 9.194], [-2.275, 8.758, 9.194], [-4.551, 2.19, 9.194], [-6.826, 0.0, 9.194], [-9.102, -2.19, 9.194], [0.0, 2.19, 9.194], [-2.275, 0.0, 9.194], [-6.826, 4.379, 9.194], [-9.102, 2.19, 9.194], [0.0, 6.568, 9.194], [-2.275, 4.379, 9.194], [0.0, 4.379, 9.43], [-11.377, 2.19, 9.43], [-2.275, 6.568, 9.43], [-4.551, 4.379, 9.43], [-6.826, 2.19, 9.43], [-9.102, 0.0, 9.43], [-11.377, 6.568, 9.43], [-2.275, 10.948, 9.43], [-4.551, 8.758, 9.43], [-6.826, 6.568, 9.43], [-9.102, 4.379, 9.43], [-2.275, 2.19, 9.43], [-4.551, 0.0, 9.43], [-6.826, -2.19, 9.43], [-9.102, -4.379, 9.43], [-2.275, 6.568, 7.287], [-2.275, 10.948, 7.287], [-4.551, 8.758, 7.287], [-6.826, 6.568, 7.287], [-9.102, 4.379, 7.287], [0.0, 8.758, 7.287], [-2.275, 2.19, 7.287], [-4.551, 0.0, 7.287], [-6.826, -2.19, 7.287], [-9.102, -4.379, 7.287], [0.0, 0.0, 7.287], [-4.551, 4.379, 7.287], [-6.826, 2.19, 7.287], [-9.102, 0.0, 7.287], [0.0, 4.379, 7.287], [-9.102, -2.19, 7.0], [-9.102, 2.19, 7.0], [-11.377, 0.0, 7.0], [-2.275, 4.379, 7.0], [-4.551, 2.19, 7.0], [-6.826, 0.0, 7.0], [-9.102, 6.568, 7.0], [-11.377, 4.379, 7.0], [-2.275, 8.758, 7.0], [-4.551, 6.568, 7.0], [-6.826, 4.379, 7.0], [-11.377, -4.379, 7.0], [-2.275, 0.0, 7.0], [-4.551, -2.19, 7.0], [-6.826, 8.758, 7.0]]}, "structure_after_dft": {"cell_A": [[0.0, 13.137, 0.0], [-11.377, -6.568, 0.0], [0.0, 0.0, 29.017]], "symbols": ["Zr", "Se", "Se", "Zr", "Se", "Se", "Zr", "Se", "Se", "Zr", "Se", "Se", "Zr", "Se", "Se", "Zr", "Se", "Se", "Zr", "Se", "Se", "Zr", "Se", "Se", "Zr", "Se", "Se", "Zr", "Se", "Se", "Zr", "Se", "Se", "Zr", "Se", "Se", "Nb", "Nb", "Nb", "Nb", "Nb", "Nb", "Nb", "Nb", "Nb", "Nb", "Nb", "Nb", "Nb", "Nb", "Nb", "N", "N", "N", "N", "N", "N", "N", "N", "N", "N", "N", "N", "N", "N", "N", "Nb", "Nb", "Nb", "Nb", "Nb", "Nb", "Nb", "Nb", "Nb", "Nb", "Nb", "Nb", "Nb", "Nb", "Nb", "N", "N", "N", "N", "N", "N", "N", "N", "N", "N", "N", "N", "N", "N", "N", "Nb", "Nb", "Nb", "Nb", "Nb", "Nb", "Nb", "Nb", "Nb", "Nb", "Nb", "Nb", "Nb", "Nb", "Nb", "N", "N", "N", "N", "N", "N", "N", "N", "N", "N", "N", "N", "N", "N", "N", "Nb", "Nb", "Nb", "Nb", "Nb", "Nb", "Nb", "Nb", "Nb", "Nb", "Nb", "Nb", "Nb", "Nb", "Nb", "N", "N", "N", "N", "N", "N", "N", "N", "N", "N", "N", "N", "N", "N", "N", "Nb", "Nb", "Nb", "Nb", "Nb", "Nb", "Nb", "Nb", "Nb", "Nb", "Nb", "Nb", "Nb", "Nb", "Nb", "N", "N", "N", "N", "N", "N", "N", "N", "N", "N", "N", "N", "N", "N", "N"], "positions_A": [[-17.003, 1.114, 20.224], [-16.963, 3.306, 21.759], [-15.103, 2.206, 18.637], [-13.186, 1.138, 20.286], [-13.182, 3.294, 21.859], [-11.237, 2.234, 18.69], [-15.047, 4.395, 20.257], [-14.997, 6.572, 21.817], [-13.062, 5.427, 18.674], [-16.822, 7.692, 20.227], [-16.844, 9.856, 21.802], [-14.864, 8.767, 18.635], [-11.228, 4.354, 20.378], [-11.231, 6.556, 21.92], [-9.341, 5.397, 18.719], [-13.055, 7.687, 20.315], [-13.112, 9.914, 21.808], [-11.174, 8.772, 18.736], [-14.987, 10.987, 20.219], [-15.082, 13.162, 21.784], [-13.11, 12.143, 18.614], [-7.41, 4.36, 20.327], [-7.425, 6.569, 21.855], [-5.588, 5.46, 18.602], [-9.365, 7.672, 20.364], [-9.318, 9.931, 21.818], [-7.596, 8.756, 18.647], [-11.214, 11.007, 20.247], [-11.247, 13.188, 21.81], [-9.339, 12.193, 18.63], [-7.461, 11.014, 20.202], [-7.373, 13.168, 21.789], [-5.516, 12.081, 18.573], [-9.299, 14.279, 20.326], [-9.301, 16.433, 21.905], [-7.388, 15.351, 18.665], [-0.384, 0.049, 15.845], [-0.305, 4.288, 15.852], [-2.632, 2.214, 15.878], [-4.808, -0.059, 15.88], [-6.565, -2.067, 15.894], [-8.557, -4.362, 15.906], [0.036, 8.915, 15.921], [-2.066, 6.357, 15.913], [-4.853, 4.464, 15.888], [-7.082, 2.119, 15.898], [-9.3, -0.265, 15.911], [-2.122, 11.084, 15.899], [-4.256, 8.74, 15.89], [-6.595, 6.521, 15.874], [-9.124, 4.688, 15.926], [-7.024, 4.359, 15.997], [-6.487, 8.775, 15.931], [-8.958, 6.726, 15.955], [0.091, 11.043, 16.027], [-2.123, 8.76, 15.97], [-4.381, 6.602, 15.963], [-7.044, 0.025, 15.999], [-9.054, -2.318, 15.943], [-0.392, 2.163, 15.875], [-2.537, 0.072, 15.977], [-4.388, -2.24, 15.953], [-9.206, 2.194, 15.967], [0.044, 6.54, 16.014], [-2.532, 4.298, 15.969], [-4.857, 2.194, 15.939], [-9.102, 6.568, 13.771], [-9.102, -2.19, 13.771], [0.0, 2.19, 13.771], [-2.275, 0.0, 13.771], [-4.551, -2.19, 13.771], [-6.826, 8.758, 13.771], [-9.102, 2.19, 13.771], [0.0, 6.568, 13.771], [-2.275, 4.379, 13.771], [-4.551, 2.19, 13.771], [-6.826, 0.0, 13.771], [-11.377, 4.379, 13.771], [-2.275, 8.758, 13.771], [-4.551, 6.568, 13.771], [-6.826, 4.379, 13.771], [-4.551, 4.379, 13.823], [-4.551, 8.758, 13.823], [-6.826, 6.568, 13.823], [-9.102, 4.379, 13.823], [0.0, 8.758, 13.823], [-2.275, 6.568, 13.823], [-4.551, 0.0, 13.823], [-6.826, -2.19, 13.823], [-9.102, -4.379, 13.823], [0.0, 0.0, 13.823], [-2.275, 10.948, 13.823], [-6.826, 2.19, 13.823], [-9.102, 0.0, 13.823], [0.0, 4.379, 13.823], [-2.275, 2.19, 13.823], [-6.826, 6.568, 11.683], [-6.826, -2.19, 11.683], [-9.102, -4.379, 11.683], [0.0, 0.0, 11.683], [-2.275, 10.948, 11.683], [-4.551, 8.758, 11.683], [-6.826, 2.19, 11.683], [-9.102, 0.0, 11.683], [0.0, 4.379, 11.683], [-2.275, 2.19, 11.683], [-4.551, 0.0, 11.683], [-9.102, 4.379, 11.683], [0.0, 8.758, 11.683], [-2.275, 6.568, 11.683], [-4.551, 4.379, 11.683], [-2.275, 4.379, 11.511], [-2.275, 8.758, 11.511], [-4.551, 6.568, 11.511], [-6.826, 4.379, 11.511], [-9.102, 2.19, 11.511], [-11.377, 0.0, 11.511], [-2.275, 0.0, 11.511], [-4.551, -2.19, 11.511], [-6.826, 8.758, 11.511], [-9.102, 6.568, 11.511], [0.0, 10.948, 11.511], [-4.551, 2.19, 11.511], [-6.826, 0.0, 11.511], [-9.102, -2.19, 11.511], [0.0, 2.19, 11.511], [-4.551, 6.568, 9.289], [-4.551, -2.19, 9.289], [-6.826, 8.758, 9.289], [-9.102, 6.568, 9.289], [0.0, 10.948, 9.289], [-2.275, 8.758, 9.289], [-4.551, 2.19, 9.289], [-6.826, 0.0, 9.289], [-9.102, -2.19, 9.289], [0.0, 2.19, 9.289], [-2.275, 0.0, 9.289], [-6.826, 4.379, 9.289], [-9.102, 2.19, 9.289], [0.0, 6.568, 9.289], [-2.275, 4.379, 9.289], [0.0, 4.379, 9.452], [-11.377, 2.19, 9.452], [-2.275, 6.568, 9.452], [-4.551, 4.379, 9.452], [-6.826, 2.19, 9.452], [-9.102, 0.0, 9.452], [-11.377, 6.568, 9.452], [-2.275, 10.948, 9.452], [-4.551, 8.758, 9.452], [-6.826, 6.568, 9.452], [-9.102, 4.379, 9.452], [-2.275, 2.19, 9.452], [-4.551, 0.0, 9.452], [-6.826, -2.19, 9.452], [-9.102, -4.379, 9.452], [-2.275, 6.568, 7.349], [-2.275, 10.948, 7.349], [-4.551, 8.758, 7.349], [-6.826, 6.568, 7.349], [-9.102, 4.379, 7.349], [0.0, 8.758, 7.349], [-2.275, 2.19, 7.349], [-4.551, 0.0, 7.349], [-6.826, -2.19, 7.349], [-9.102, -4.379, 7.349], [0.0, 0.0, 7.349], [-4.551, 4.379, 7.349], [-6.826, 2.19, 7.349], [-9.102, 0.0, 7.349], [0.0, 4.379, 7.349], [-9.102, -2.19, 7.012], [-9.102, 2.19, 7.012], [-11.377, 0.0, 7.012], [-2.275, 4.379, 7.012], [-4.551, 2.19, 7.012], [-6.826, 0.0, 7.012], [-9.102, 6.568, 7.012], [-11.377, 4.379, 7.012], [-2.275, 8.758, 7.012], [-4.551, 6.568, 7.012], [-6.826, 4.379, 7.012], [-11.377, -4.379, 7.012], [-2.275, 0.0, 7.012], [-4.551, -2.19, 7.012], [-6.826, 8.758, 7.012]]}}], "notes_on_the_results": {"notes": ["in the first cell, the contact's top atoms have rearranged, by up to 0.58 Å over the learned potential's relaxation and DFT's, while the slab's underside was held flat, so the barriers and the step in the vacuum level include any change that this makes in the contact", "in the second cell, the contact's top atoms have rearranged, by up to 0.57 Å over the learned potential's relaxation and DFT's, while the slab's underside was held flat, so the barriers and the step in the vacuum level include any change that this makes in the contact", "in the slab's own method the sheet's conduction edge lies at +0.04 eV from the Fermi level, so with 0.1 eV of smearing electrons enter that band and hold the Fermi level there; the electron barrier uses HSE06's edge with its spin–orbit shift, which lies at +0.18 eV from that one", "the sheet is chemically bound, by over 1 J/m², so mixed states may lie in its gap, and the barriers only say where the free sheet's edges would lie"]}, "run_times": ["starting structure from the learned potential PET-MAD, 2 runs (156 to 186 atoms): 123 to 154 s each on 16 vCPUs (AMD EPYC).", "r²SCAN+rVV10 relaxation in our DFT code, 2 runs (156 to 186 atoms): 2,026 to 2,140 s each on 60 vCPUs (AMD EPYC).", "r²SCAN+rVV10 single point in our DFT code, 2 runs (156 to 186 atoms): 325 to 538 s each on 60 vCPUs (AMD EPYC, Intel Xeon).", "r²SCAN+rVV10 single points on the whole and its two parts in our DFT code, 2 runs (156 to 186 atoms): 261 to 544 s each on 60 vCPUs (AMD EPYC)."]}